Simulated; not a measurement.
{"formula": "Zr4Nb2C3As3", "space_group": "C2/c", "property": "relaxed structure and formation energy", "method": {"name": "r²SCAN", "program": "dft", "known_error": "On compounds other than oxides and halides in our tests, it missed measured formation enthalpies by 0.06 eV per atom and volumes by 1.6% on average. Its competing phases and elements may have used any of our builds. Put on one zero, their energies agreed within 0.13 meV per atom in nine of ten, but about one magnetic run in fifty ended in another state."}, "notes": ["A learned potential took the relaxation's first steps, and DFT finished it. No distortion of lower symmetry was looked for, except any that an order of spins or orbitals brings, so the crystal may be unstable against one.", "The hull is built from a list of measured and predicted phases of these elements, in the same method. Most of those were relaxed by a learned potential and then loosely by DFT, which in a few left the potential's cell as it was.", "In our tests the cohesive energies of 22 transition metals missed by 0.4 eV per atom on average, and a compound carries its elements' errors in proportion.", "The states at the Fermi level are averaged over about 0.1 eV.", "A label such as Zr1 counts that element's sites, in the structure's order.", "The formation energy is relative to ω-Zr (lower in r²SCAN than its usual form), bcc Nb, graphite and black As (not its usual form).", "Our list of phases has no other structure of this formula, so none was compared."], "values": {"formation_energy_eV_per_atom": -1.023, "energy_above_hull_meV_per_atom": 33, "cohesive_energy_eV_per_atom": 6.61, "band_gap_eV": 0.0, "states_at_fermi_level_per_eV_per_atom": 0.3, "unenhanced_sommerfeld_coefficient_mJ_per_K2_per_mol_of_atoms": 0.72, "density_g_per_cm3": 7.16, "volume_Å3_per_atom": 15.68, "magnetic_order": "none", "dimensions_of_bonding": 3, "is_polar": false, "nearest_neighbours_Å": {"Nb–C": 2.26, "Zr–C": 2.35, "Nb–As": 2.71}, "neighbours": {"Zr1 and Zr2": "3 C at 2.35 Å, 3 As at 2.72 to 2.74 Å, 4 Nb at 3.11 to 3.45 Å and 6 Zr at 3.18 to 3.67 Å [ZrC₃As₃ octahedron, angles 80 to 95°]", "Nb": "3 C (1 at 2.26 and 2 at 2.27 Å), 3 As (1 at 2.71 and 2 at 2.72 Å), 1 Nb at 3.03 Å and 8 Zr at 3.11 to 3.45 Å [NbC₃As₃ octahedron, angles 74 to 98°]", "C1": "2 Nb at 2.27 Å and 4 Zr at 2.35 Å", "C2": "2 Nb at 2.26 and 2.27 Å and 4 Zr at 2.35 Å", "As1 and As2": "2 Nb at 2.71 to 2.72 Å and 4 Zr at 2.72 to 2.74 Å"}, "lowest_mixture_of_other_formulas": [{"formula": "ZrAs", "space_group": "P6_3/mmc", "share_of_atoms": 0.5, "formation_energy_eV_per_atom": -1.332, "structure_is_from": "the Materials Project"}, {"formula": "Zr3Nb6C8", "space_group": "P-31m", "share_of_atoms": 0.472, "formation_energy_eV_per_atom": -0.828, "structure_is_from": "our own calculations"}, {"formula": "C", "share_of_atoms": 0.028}], "energy_above_that_mixture_meV_per_atom": 33}, "structure": {"cell": {"a": 10.272, "b": 5.937, "c": 12.807, "beta": 105.49}, "sites": [["Zr", "8f", 0.1173, 0.0809, 0.1015], ["Zr", "8f", 0.2149, 0.0845, 0.3985], ["Nb", "8f", 0.0536, 0.4157, 0.9078], ["C", "4c", 0.25, 0.25, 0], ["C", "8f", 0.082, 0.2541, 0.5], ["As", "4e", 0, 0.9024, 0.25], ["As", "8f", 0.1596, 0.4238, 0.2496]], "relaxed_in": "r²SCAN", "before_relaxation": {"source": "a calculated one from the Open Quantum Materials Database", "space_group": "C2/c", "cell": {"a": 10.254, "b": 5.927, "c": 12.951, "beta": 105.3}, "sites": [["Zr", "8f", 0.1171, 0.0809, 0.1007], ["Zr", "8f", 0.215, 0.0845, 0.3992], ["Nb", "8f", 0.054, 0.4155, 0.9083], ["C", "4c", 0.25, 0.25, 0], ["C", "8f", 0.0819, 0.2545, 0.5], ["As", "4e", 0, 0.9026, 0.25], ["As", "8f", 0.1596, 0.4239, 0.2497]]}}, "notes_on_the_results": {"notes": ["Through its 3 C and 3 As, each Zr shares a face with 1 Zr, edges with 5 Zr and 4 Nb, and corners with 5 Zr (Zr–C/As–Zr 133 to 180°) and 4 Nb. Through its 3 C and 3 As, Nb shares a face with 1 Nb, edges with 8 Zr and 1 Nb, and corners with 8 Zr and 1 Nb (Nb–C–Nb 180°).", "No lower state came from starting with parallel or opposed spins."]}, "run_times": {"relaxation_and_ground_state": ["The learned potential PET-MAD, first guess at the structure, which DFT may not use (24 atoms): 16 s on 4 vCPUs (AMD EPYC).", "r²SCAN single point, 12 runs: from 10 s (24 atoms, 100 k-points, light settings) to 56 s (48 atoms, 48 k-points, spin-polarised, light settings) on 16 vCPUs, summing to 5.2 min.", "r²SCAN relaxation (24 atoms, 120 k-points, 6 steps): 46 s on 16 vCPUs (Intel Xeon).", "r²SCAN single point with band energies (24 atoms, 144 k-points, bands at 202 k-points): 30 s on 16 vCPUs (AMD EPYC).", "Together these used 1.8 vCPU-hours."]}}